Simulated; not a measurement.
{"material": "amorphous SiO₂/largely crystalline HfO₂ with an oxide layer of 75% Ac and 25% Lu", "family": "dipole layers between amorphous silica and largely crystalline hafnia", "design": {"dopant": "Ac", "codopant": "Lu", "share": 25}, "added_cations_1e14_per_cm2": {"Ac": 5.44, "Lu": 1.81}, "method": "Learned potentials made this structure. NEP89 quenched the two films, and PET-MAD relaxed them, and then, with every mass set to 25 u, melted the middle of the stack at 5000 K, held it at 3200 K for 4.5 ps, cooled it to 1400 K in 9 ps and then to 100 K, and relaxed it. r²SCAN at 500 eV (PAW, Γ point, dipole correction) then relaxed it for up to 12 steps, towards 0.12 eV/Å. Atoms tagged 0 stayed where the potentials put them, and those tagged 2 moved as one body. The undoped stacks' and crystalline oxides' values were calculated beforehand in the DFT code, with the same PAW files. A threshold shift is the vacuum step of a blank, which is the same stack with a layer of HfO₂, less this stack's.", "check_against_measurements": "This method missed its check: for six elements, differences between mean shifts were 0.32 V off, where 0.25 was allowed and predicting no change gives 0.44. That supports a large change's direction, and not its size. The other quantities are unchecked. No measured shift was compared for Ac. No measured shift was compared for Lu.", "limits": "There is no silicon channel, gate metal or fixed charge, and the layer was put at the interface by hand. The potentials have no explicit long-range electrostatics. PET-MAD's energies favour large dipoles more than r²SCAN's do, so it probably exaggerates differences between layers. The slab's free faces can set its gap. The melt's height is fixed by an assumed volume for each oxide, which the added thickness mostly repeats.", "note": "This is one small glass. Its step scatters from glass to glass by 0.6 to 1.2 V, depending on the layer, so only the mean of many is a prediction. A state's shares are as the DFT code divides it among the atoms, and another division would give other shares.", "zero_of_the_shifts": "The blank only adds HfO₂ to HfO₂, which should shift nothing, yet its vacuum step lies 0.26 ± 0.05 V from that of the stack with no layer, for an unknown cause. So the zero of these shifts is unsure by about that much, and those from the blank were mostly more negative than the measured ones.", "threshold_shift_of_all_cells_V": {"mean": -0.499, "standard_error": 0.071, "cells": 128, "mean_from_the_stack_with_no_layer": -0.234}, "r2SCAN": {"vacuum_step_hafnia_less_silica_eV": -1.388, "slab_gap_eV": 3.758, "highest_filled_state_shares": {"O": 0.87, "Si": 0.0, "Hf": 0.01, "Ac": 0.08, "Lu": 0.03}, "lowest_empty_state_shares": {"O": 0.41, "Si": 0.0, "Hf": 0.59, "Ac": 0.0, "Lu": 0.0}, "threshold_shift_V": 0.112, "largest_force_left_eV_per_angstrom": 0.307, "dopants": {"Ac": {"effective_coordination_number": 5.86, "oxygen_bond_angstrom": 2.548, "share_of_its_oxygens_on_Si": 0.5, "share_of_its_oxygens_on_Hf": 0.5}, "Lu": {"effective_coordination_number": 4.19, "oxygen_bond_angstrom": 2.141, "share_of_its_oxygens_on_Si": 0.78, "share_of_its_oxygens_on_Hf": 0.11}}, "Si_O_Si_bridges": 41, "oxygens_on_one_Si": 14, "O_O_bonds": 0}, "structure_from_the_learned_potentials": {"cell_angstrom": [10.5, 10.5, 30.0], "elements": "O O O O O O Si O Si Si Si O O O O O Si Si Si O O O O O O Si Si Si O O O Si O O O O Si O O O O Si O O O O Si Si O O Si Si O O Si O O O O O Si Si Si Si O O O Si O O O Si O O Hf O O Hf Hf Hf O O O Hf O O O O Hf O O O Hf O O Hf O O O O Hf O Hf O O Hf O O O O O O Hf Hf Hf O Hf Hf O O O Hf Hf O Hf O O O Hf O Hf O O O O O O O O Hf Hf O O Hf O Ac Ac O Ac Lu O O O O Ac O Lu O O Ac O O Ac O", "tags": "01000110010010111010110110011101111010000110111101110000110000011010101022221112112112212212212122211122122221112211111112221112121121212122221111111111111111111111", "positions_angstrom": [[2.609, 7.785, 8.497], [9.613, 6.116, 14.625], [5.663, 5.964, 8.714], [4.306, 8.141, 6.549], [8.296, 1.01, 6.386], [10.23, 4.259, 10.472], [6.203, 9.906, 12.212], [8.242, 5.737, 7.709], [5.286, 4.387, 8.648], [9.369, 3.218, 11.364], [10.488, 8.053, 6.663], [6.395, 3.799, 7.639], [2.153, 3.199, 10.105], [2.153, 3.563, 5.929], [5.445, 4.017, 10.233], [9.999, 9.743, 10.791], [3.859, 5.787, 14.341], [8.825, 5.439, 6.223], [1.281, 7.253, 9.23], [3.838, 4.085, 7.986], [4.119, 1.378, 9.772], [3.103, 4.411, 13.98], [0.274, 1.742, 6.219], [7.101, 0.266, 13.29], [2.1, 1.929, 14.888], [6.728, 1.001, 6.716], [0.624, 3.317, 6.463], [2.675, 7.867, 16.207], [7.83, 7.046, 9.915], [9.406, 10.302, 14.577], [6.477, 1.127, 8.344], [5.421, 0.466, 9.403], [2.553, 6.609, 15.115], [6.255, 0.145, 10.757], [4.854, 2.28, 15.637], [6.797, 8.0, 7.733], [1.021, 4.175, 9.496], [1.538, 8.068, 6.145], [9.853, 0.628, 8.413], [2.889, 5.972, 6.474], [6.051, 10.086, 6.292], [0.081, 8.504, 11.693], [1.556, 0.653, 9.92], [4.785, 4.361, 5.569], [2.734, 1.618, 12.097], [1.526, 5.675, 9.32], [2.69, 1.707, 10.485], [10.433, 0.543, 9.912], [9.567, 6.902, 5.925], [9.864, 1.731, 10.873], [7.814, 0.02, 14.76], [7.756, 7.194, 11.51], [9.976, 4.324, 5.893], [4.895, 9.647, 8.613], [7.15, 6.618, 8.526], [6.222, 2.207, 5.732], [1.368, 8.72, 16.369], [7.127, 5.721, 11.998], [7.487, 4.775, 5.46], [0.604, 3.731, 8.017], [3.409, 4.463, 6.452], [5.507, 8.925, 7.295], [6.265, 3.812, 6.018], [6.459, 4.194, 11.512], [1.028, 9.033, 12.914], [0.049, 7.833, 8.315], [6.803, 8.39, 12.027], [2.859, 7.511, 6.914], [7.803, 3.411, 11.041], [9.984, 9.557, 6.314], [4.678, 9.882, 12.716], [9.77, 0.587, 6.806], [8.677, 3.475, 22.526], [1.684, 8.726, 22.533], [6.927, 10.139, 23.012], [3.427, 1.08, 24.54], [1.661, 4.624, 19.034], [1.834, 8.965, 20.398], [1.694, 3.272, 20.514], [5.179, 2.227, 24.114], [5.11, 5.206, 18.803], [3.289, 2.254, 20.036], [3.432, 8.771, 24.491], [10.144, 0.491, 19.014], [1.566, 10.292, 18.904], [1.68, 6.004, 22.724], [6.93, 6.33, 24.536], [1.318, 7.184, 19.607], [6.929, 4.889, 23.01], [1.68, 3.476, 22.529], [7.595, 6.702, 17.073], [5.182, 3.473, 22.527], [3.428, 10.139, 23.015], [6.938, 9.885, 20.888], [8.679, 8.724, 22.53], [8.456, 2.457, 17.136], [10.43, 6.33, 24.538], [5.178, 0.752, 22.726], [6.929, 1.081, 24.536], [8.95, 9.398, 18.573], [8.83, 3.211, 20.431], [5.07, 5.491, 15.417], [8.678, 2.227, 24.111], [3.43, 3.522, 24.485], [3.444, 10.069, 20.948], [1.681, 7.475, 24.116], [1.679, 0.754, 22.725], [10.428, 1.082, 24.538], [3.431, 6.328, 24.536], [3.456, 4.742, 20.849], [3.67, 7.632, 20.292], [8.958, 4.305, 18.716], [10.429, 10.14, 23.014], [3.429, 4.889, 23.01], [10.47, 5.783, 19.066], [7.57, 1.189, 15.874], [5.14, 9.079, 20.283], [4.991, 3.829, 16.796], [6.497, 7.677, 19.458], [7.058, 4.086, 17.07], [5.265, 2.566, 18.46], [5.18, 7.476, 24.112], [1.679, 2.226, 24.114], [10.428, 8.772, 24.489], [4.991, 3.494, 20.175], [0.116, 2.028, 20.375], [6.955, 4.221, 20.589], [8.679, 0.751, 22.723], [3.174, 6.089, 19.185], [5.177, 8.724, 22.527], [7.245, 5.66, 18.676], [4.827, 9.882, 18.483], [5.18, 6.001, 22.721], [10.338, 9.623, 20.823], [6.927, 8.772, 24.486], [8.338, 1.731, 19.173], [6.929, 3.523, 24.488], [10.393, 4.582, 20.915], [10.426, 3.523, 24.485], [10.429, 4.891, 23.011], [8.68, 7.476, 24.115], [8.68, 6.003, 22.724], [8.781, 6.683, 19.779], [8.401, 8.602, 20.296], [9.276, 7.557, 12.039], [1.12, 4.351, 15.686], [9.631, 8.003, 15.944], [9.664, 3.267, 12.943], [0.496, 1.135, 13.473], [3.235, 8.596, 13.347], [4.211, 6.796, 13.161], [7.303, 9.096, 15.344], [3.412, 7.191, 17.491], [1.152, 7.728, 10.755], [5.787, 8.317, 16.901], [10.314, 1.55, 17.383], [3.956, 2.5, 13.717], [3.05, 3.755, 17.119], [5.792, 3.619, 12.845], [7.856, 4.773, 14.538], [0.217, 6.104, 17.188], [3.784, 8.825, 15.443], [3.268, 1.147, 17.595], [9.408, 3.426, 15.724]]}, "structure_after_r2SCAN": {"cell_angstrom": [10.5, 10.5, 30.0], "elements": "O O O O O O Si O Si Si Si O O O O O Si Si Si O O O O O O Si Si Si O O O Si O O O O Si O O O O Si O O O O Si Si O O Si Si O O Si O O O O O Si Si Si Si O O O Si O O O Si O O Hf O O Hf Hf Hf O O O Hf O O O O Hf O O O Hf O O Hf O O O O Hf O Hf O O Hf O O O O O O Hf Hf Hf O Hf Hf O O O Hf Hf O Hf O O O Hf O Hf O O O O O O O O Hf Hf O O Hf O Ac Ac O Ac Lu O O O O Ac O Lu O O Ac O O Ac O", "tags": "01000110010010111010110110011101111010000110111101110000110000011010101022221112112112212212212122211122122221112211111112221112121121212122221111111111111111111111", "positions_angstrom": [[2.609, 7.785, 8.497], [9.222, 5.954, 14.518], [5.663, 5.964, 8.714], [4.306, 8.141, 6.549], [8.296, 1.01, 6.386], [10.22, 4.224, 10.467], [6.07, 9.821, 12.121], [8.242, 5.737, 7.709], [5.286, 4.387, 8.648], [9.443, 3.179, 11.429], [10.488, 8.053, 6.663], [6.395, 3.799, 7.639], [2.135, 3.143, 10.089], [2.153, 3.563, 5.929], [5.52, 3.944, 10.196], [9.929, 9.688, 10.729], [3.554, 5.74, 14.196], [8.825, 5.439, 6.223], [1.281, 7.229, 9.222], [3.838, 4.085, 7.986], [4.088, 1.355, 9.77], [2.84, 4.358, 13.796], [0.274, 1.742, 6.219], [6.853, 0.203, 13.245], [1.861, 1.789, 14.873], [6.728, 1.001, 6.716], [0.624, 3.317, 6.463], [2.238, 7.847, 15.953], [7.822, 7.002, 9.916], [9.03, 10.106, 14.621], [6.477, 1.127, 8.344], [5.404, 0.47, 9.392], [2.2, 6.631, 14.799], [6.251, 0.113, 10.712], [4.395, 2.192, 15.57], [6.797, 8.0, 7.733], [1.017, 4.15, 9.505], [1.538, 8.068, 6.145], [9.853, 0.628, 8.413], [2.889, 5.972, 6.474], [6.051, 10.086, 6.292], [-0.018, 8.444, 11.631], [1.532, 0.576, 9.816], [4.785, 4.361, 5.569], [2.571, 1.449, 12.046], [1.535, 5.654, 9.329], [2.624, 1.623, 10.45], [10.412, 0.504, 9.905], [9.567, 6.902, 5.925], [9.863, 1.68, 10.88], [7.435, -0.185, 14.728], [7.69, 7.126, 11.509], [9.976, 4.324, 5.893], [4.895, 9.647, 8.613], [7.15, 6.618, 8.526], [6.222, 2.207, 5.732], [0.941, 8.73, 16.08], [7.027, 5.679, 11.984], [7.487, 4.775, 5.46], [0.604, 3.731, 8.017], [3.409, 4.463, 6.452], [5.507, 8.925, 7.295], [6.265, 3.812, 6.018], [6.439, 4.127, 11.54], [0.862, 8.984, 12.876], [0.049, 7.833, 8.315], [6.734, 8.33, 11.981], [2.859, 7.511, 6.914], [7.846, 3.356, 11.248], [9.984, 9.557, 6.314], [4.517, 9.747, 12.492], [9.77, 0.587, 6.806], [8.147, 3.011, 22.342], [1.154, 8.262, 22.349], [6.398, 9.676, 22.828], [2.898, 0.616, 24.356], [1.066, 4.036, 18.755], [1.37, 8.467, 20.186], [1.189, 2.822, 20.325], [4.649, 1.763, 23.93], [4.642, 4.925, 18.696], [2.812, 1.815, 20.013], [2.903, 8.307, 24.307], [9.676, 0.097, 18.874], [1.071, 9.85, 18.751], [1.151, 5.54, 22.54], [6.4, 5.867, 24.352], [0.829, 6.644, 19.514], [6.399, 4.426, 22.826], [1.15, 3.012, 22.345], [7.176, 6.326, 16.915], [4.652, 3.009, 22.343], [2.899, 9.675, 22.831], [6.43, 9.454, 20.73], [8.149, 8.26, 22.346], [8.071, 2.194, 17.021], [9.901, 5.866, 24.354], [4.648, 0.289, 22.542], [6.4, 0.617, 24.352], [8.466, 9.01, 18.386], [8.312, 2.798, 20.264], [4.734, 5.494, 15.324], [8.148, 1.764, 23.927], [2.901, 3.058, 24.301], [2.926, 9.604, 20.791], [1.152, 7.011, 23.932], [1.15, 0.29, 22.541], [9.899, 0.618, 24.354], [2.901, 5.865, 24.352], [2.863, 4.359, 20.617], [3.189, 7.243, 19.882], [8.458, 3.896, 18.551], [9.9, 9.677, 22.83], [2.9, 4.426, 22.826], [9.979, 5.323, 18.858], [7.093, 0.955, 15.829], [4.606, 8.658, 20.068], [4.492, 3.724, 16.736], [6.049, 7.301, 19.263], [6.525, 3.788, 17.014], [4.477, 2.34, 18.242], [4.65, 7.012, 23.928], [1.15, 1.763, 23.93], [9.899, 8.308, 24.305], [4.406, 3.158, 20.039], [-0.413, 1.588, 20.257], [6.434, 3.819, 20.442], [8.15, 0.287, 22.539], [2.586, 5.636, 18.665], [4.648, 8.26, 22.343], [6.751, 5.339, 18.57], [4.386, 9.56, 18.312], [4.65, 5.538, 22.537], [9.823, 9.182, 20.652], [6.397, 8.309, 24.302], [7.831, 1.336, 19.015], [6.4, 3.06, 24.304], [9.881, 4.151, 20.751], [9.897, 3.059, 24.301], [9.899, 4.427, 22.827], [8.15, 7.012, 23.931], [8.15, 5.539, 22.54], [8.329, 6.286, 19.639], [7.907, 8.205, 20.114], [9.217, 7.488, 11.997], [0.545, 4.42, 15.173], [9.206, 7.844, 15.931], [9.914, 3.199, 12.953], [0.225, 0.88, 13.558], [3.035, 8.517, 13.14], [4.032, 6.713, 13.024], [6.868, 8.869, 15.193], [2.861, 7.179, 17.281], [1.135, 7.709, 10.747], [5.358, 7.975, 16.725], [9.853, 1.189, 17.265], [3.649, 2.434, 13.634], [2.664, 4.475, 16.931], [5.658, 3.58, 12.829], [7.264, 4.764, 14.692], [-0.148, 5.893, 17.057], [3.393, 8.852, 15.293], [2.817, 0.662, 17.279], [8.924, 3.255, 15.627]]}, "run_times": ["melt and quench of 2 cells with the learned potential PET-MAD, 64 runs (164 atoms): 3,224 to 7,169 s each on 4 vCPUs (AMD EPYC, Intel Xeon).", "r²SCAN relaxation, 128 runs (164 atoms): 343 to 2,541 s each on 16 vCPUs (AMD EPYC, Intel Xeon).", "HSE06 single point, 4 runs (164 atoms): 760 to 2,092 s each on 16 vCPUs (AMD EPYC, Intel Xeon)."]}